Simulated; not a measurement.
{"formula": "Hf3GeAs2", "space_group": "Immm", "property": "Bader charges", "method": {"name": "r²SCAN, with Bader's analysis of the density", "program": "our DFT code", "known_error": "In our tests on over 100 crystals, our DFT code's and VASP's mean charges of an element differed by 0.01 e in the median, and by about 0.3 e at most, in perchlorates, where our DFT code's match a calculation with all the electrons."}, "notes": ["A Bader charge is not an oxidation state: in a salt it's usually smaller, and in an alloy it also counts how the atoms share the space.", "Our own script averages the atoms' charges, and gives any maximum of the density on a bond between two like atoms of a non-metal or metalloid to those atoms.", "Electrons between the atoms, as in an electride, count as an atom's unless the density has a maximum there.", "The values leave out spin–orbit coupling."], "structure": {"cell": {"a": 3.822, "b": 5.4, "c": 11.48}, "sites": [["Hf", "2a", 0, 0, 0], ["Hf", "4i", 0, 0, 0.3368], ["Ge", "2d", 0.5, 0, 0.5], ["As", "4j", 0.5, 0, 0.1675]], "relaxed_in": "r²SCAN", "starting_structure": "a calculated one from the Alexandria database"}, "values": {"mean_charges_e": {"Hf": 1.71, "Ge": -1.74, "As": -1.69}, "mean_basin_volumes_Å3": {"Hf": 14.3, "Ge": 24.9, "As": 25.3}}, "ground_state": {"method": "r²SCAN", "program": "our DFT code", "energy_above_hull_meV_per_atom": 46, "magnetic_order": "none"}, "run_times": {"this_property": ["Our DFT code, r²SCAN single point with Bader charges (6 atoms, 960 k-points): 38 s on 4 vCPUs (AMD EPYC)."]}}